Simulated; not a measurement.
{"step": "Mo(CH2CHCH2)Cp(CO)2* → MoCp(CO)2* + CH2CHCH2*", "covered_by": "NH*, 8 in the cell, or 4.6 a nm²", "abbreviations": {"Cp": "cyclopentadienyl, C5H5"}, "face": "Mo(110)", "about": "Part of a network of reactions for the thermal atomic layer deposition of Mo on itself. The slab was cut from the crystal at rev-vdW-DF2's lattice (a = 3.149 Å), and is 6.7 Å thick, with its lowest 50% of atoms held. In rev-vdW-DF2's tests of this slab with Cl, CO and an adatom, a finer k-mesh than the energies' moved an energy of adsorption by up to 0.03 eV (1.5%), a wider cell (where the site was the same) by 0.02 eV (0.8%), and more held layers by 0.02 eV (0.9%), where the percentages are of those energies' mean size. ", "method": "Plane-wave PAW DFT in our DFT code. rev-vdW-DF2 made the structures and vibrations, from starts that learned potentials proposed, and r²SCAN+rVV10, optB88-vdW and RPBE are single points on those structures. optB88-vdW is close kin to rev-vdW-DF2, so their agreement shows little. RPBE has no dispersion, so it binds large fragments too weakly, to the slab and to each other. A star marks what is adsorbed. Energies are electronic, with no zero-point energy unless they say so. PET-MAD ran with D3 dispersion. The slab is Mo100, with its lowest 50 atoms held, in a cell of 1.75 nm² by 25 Å, with a dipole correction. Its k-mesh is 2×2 shifted for structures and 3×3 for energies, which are extrapolated from a Gaussian smearing of 0.2 eV. Each energy had a search for lower electronic states. rev-vdW-DF2's also tested for a magnet, and the other methods have spin only where it found one. In a bond or a structure the slab's atoms are marked (s) and the layer's (l), and z is from the slab's highest atom under the layer alone. Atoms count as bonded within 1.22 times the sum of their covalent radii plus 0.1 Å, and hollows of different stacking aren't told apart. Wavenumbers are with the slab held still, so by the reduced mass the stretch of a bond to one of its atoms is too low, by up to about half where that atom is much the lighter. The layer is held still too, so the stretch of a heavy atom's bond to one of its light atoms can be several times too low. The layer's copies are spectators, and whatever the equation names is added to them. Every structure has that same count, which stay whole on the slab but are arranged anew, and its energy is taken against the layer alone, as its own search arranged it, which needn't be the lowest way. What is added can squeeze the spectators into the rest of a small cell, which can cost more than on a wide face at this coverage. Only a metal atom that is added, bare or in a complex, may bond to spectators, and not if one of its ligands is their like. Any other bond to one counts as another species, and so as another step. Whether such a layer would form, or last at a process's temperature, isn't tested here. Each reactant and product is at its lowest found, in a cell of its own with the whole layer. But Mo(CH2CHCH2)Cp(CO)2* was sought by landing the free molecule, so a lower form may lie behind a barrier. A path may pass through such a form, and the values still count from the given one.", "the_layer_alone_in_rev-vdW-DF2": {"copies_by_their_bonds": {"N to 3 Mo": 6, "N to 4 Mo": 2}}, "search": "The learned potential PET-MAD began 32 scans, tried tops in 80 further arrangements of the spectators, and refined the lowest. DFT tried 3 of its lowest paths, and a lower one may exist. Moves between sites, of the spectators too, are taken to be faster than the step.", "known_errors": ["Against 15 barriers of small molecules on Ru, Rh, Ir and NiAl, derived from measurements (three are those of functionals that match molecular beams, one of them RPBE), the mean absolute error was 0.41 eV (46% of the mean size) in rev-vdW-DF2, 0.50 (55%) in r²SCAN+rVV10, 0.35 (39%) in optB88-vdW and 0.16 (18%) in RPBE. On average rev-vdW-DF2 put the 7 from the gas 0.56 eV (77%) too low, the 5 splittings on the surface 0.29 eV (31%) too low and the 3 recombinations 0.28 eV (22%) too high. In rev-vdW-DF2, 29 differences between them of over 0.2 eV (0.87 on average) were 58% off, and 86% had the right sign. So rev-vdW-DF2 missed our pass mark (0.2 eV and 25%, with differences under 50% off and 85% right in sign). RPBE met it. Trends between faces are barely tested. No measured case had a halogen, a precursor or a large ligand, or was on Mo or a silicide.", "In all 26 whole reactions that were checked against tabulated enthalpies (of metal halides, carbonyls and RuO₄), all four methods put the way from the gaseous precursor to the film too far uphill, by a mean 1.6 to 1.9 eV a molecule (47% to 57% of the mean size). Their spread doesn't show this error, and how it's shared among the steps is unknown.", "That check is of clean faces. Among spectators only two values were checked, water's binding among O on Ru and CO's barrier to burning among O on Rh (with 0.44 of a layer, against the measured 0.5), and the mean absolute error was 0.18 eV (20% of the mean size) in rev-vdW-DF2, 0.33 (37%) in r²SCAN+rVV10, 0.18 (21%) in optB88-vdW and 0.27 (30%) in RPBE. These are too few for a pass.", "A lower arrangement may exist. A fragment that is no step's reactant has seldom had such a start.", "Of 161 random states and tops on covered faces, a search twice as long from another seed found one lower by over 0.1 eV for 29 (18%), by 1.12 eV at most, and only a higher one for 25. It found one for 1 of the 2 that had none.", "In 14 random cases with no spin in the narrower cells, VASP's r²SCAN+rVV10 gave the saddles' heights over their two ends within 0.008 eV of this program's on average (1.0% of their mean size), and 0.04 eV at worst."], "outcome": "The top is a saddle that was converged on DFT's forces, with a negative curvature along its mode. DFT relaxations from its two sides gave the structures before and after it. Those could stop at 0.05 eV/Å, so either may be a shelf and no true minimum.", "top_above_the_reactants_eV": {"covered": {"rev-vdW-DF2": 0.48, "r²SCAN+rVV10": 0.54, "optB88-vdW": 0.42, "RPBE": 0.4, "range": "0.14 eV, 30% of their mean size (0.12 eV without RPBE)"}}, "top_above_the_free_molecule_eV": {"covered": {"rev-vdW-DF2": -4.3, "r²SCAN+rVV10": -4.71, "optB88-vdW": -4.04, "RPBE": -1.35, "range": "3.36 eV, 93% of their mean size (0.67 eV without RPBE)", "signs": "agree"}}, "entrance": "PET-MAD pressed the molecule through the layer onto the slab and lifted it off in several ways, and DFT relaxed only the highest point of the lowest one or two, with the height of its centre held and springs that keep its bonds from stretching far, which can raise it. A point whose layer then moved by over 0.8 Å is passed over, so the easiest way in may be lower. It lay 3.9 Å from the slab, and at -0.33 eV against the free molecule in rev-vdW-DF2. So no clear barrier over the gas was seen, but the potential may hide one further in. The layer moved by up to 0.3 Å in that relaxation, so a point further in may lie higher.", "rates": {"about": "By transition-state theory, at kT/h over the highest in free energy of the top and the two sides, with no tunnelling, diffusion or count of equivalent paths. Where two fragments meet, a constant is per site, and is to be multiplied by both coverages. The adsorbate's atoms vibrate harmonically on a rigid slab, with imaginary modes and those under 50 cm⁻¹ raised to that, which understates the entropy of what is loosely bound. They leave out the layer's own vibrations and the entropy of its arrangements. The products apart have no energy here, so no rise to them is counted.", "°C": [200, 300, 400], "forward": {"rev-vdW-DF2_zero_point_change_to_the_top_eV": 0.04, "rev-vdW-DF2_prefactor_over_the_top_at_300_°C_per_s": "2.8e+12", "log10_rate_constant_per_s": {"rev-vdW-DF2": [6.9, 7.9, 8.6], "r²SCAN+rVV10": [6.3, 7.4, 8.1], "optB88-vdW": [7.6, 8.4, 9.0], "RPBE": [7.8, 8.6, 9.2], "range": [1.5, 1.2, 1.1], "range_without_RPBE": [1.3, 1.0, 0.9]}}, "from_the_gas": {"about": "Of an ideal gas that is trapped at every collision, and then either leaves or takes this step, on 15 sites a nm². It assumes a free way to where the path begins, which may be a ready hole in the layer, so the real chance may be orders of magnitude lower.", "collisions_per_site_and_s_at_10_Pa": [5000.0, 4600.0, 4200.0], "log10_chance_per_collision_if_the_way_in_is_free": {"rev-vdW-DF2": [0.0, 0.0, 0.0], "r²SCAN+rVV10": [0.0, 0.0, 0.0], "optB88-vdW": [0.0, 0.0, 0.0], "RPBE": [0.0, 0.0, 0.0], "range": [0.0, 0.0, 0.0], "range_without_RPBE": [0.0, 0.0, 0.0]}}}, "in_rev-vdW-DF2": {"apart": {"Mo(CH2CHCH2)Cp(CO)2*": "Mo to 4 Mo; C to 3 Mo (×3); H to 1 Mo; C to 1 Mo; C to 2 Mo; O to 2 Mo (×2)"}, "along_the_path": {"before": {"eV_against_the_top_on_the_structures_mesh": -0.08, "parting_Mo1–C5_Å": 2.6, "bonded": "Mo to 4 Mo; C to 3 Mo (×3); H to 1 Mo; C to 1 Mo; C to 2 Mo; O to 1 Mo; O to 2 Mo"}, "top": {"eV_against_the_top_on_the_structures_mesh": 0.0, "parting_Mo1–C5_Å": 3.31, "bonded": "Mo to 4 Mo; C to 2 Mo (×2); H to 1 Mo (×2); C to 1 Mo; C to 3 Mo (×2); O to 1 Mo; O to 2 Mo"}, "after": {"eV_against_the_top_on_the_structures_mesh": -0.1, "parting_Mo1–C5_Å": 3.51, "bonded": "Mo to 4 Mo; C to 2 Mo (×3); H to 1 Mo (×2); C to 3 Mo (×2); O to 1 Mo; O to 2 Mo"}}, "at_the_top": {"bonds_to_the_slab_Å": {"Mo1–Mo(s)": [2.61, 2.98, 3.09, 3.16], "C2–Mo(s)": [2.31, 2.33], "H3–Mo(s)": [2.07], "C5–Mo(s)": [2.44], "C7–Mo(s)": [2.34, 2.4], "H8–Mo(s)": [2.04], "C20–Mo(s)": [2.22, 2.29, 2.33], "O21–Mo(s)": [2.09], "C22–Mo(s)": [2.11, 2.3, 2.36], "O23–Mo(s)": [2.15, 2.25]}, "own_bonds_Å": {"C2–H3": 1.15, "C2–C5": 1.45, "C5–C7": 1.43, "C7–H8": 1.15, "Mo1–C10": 2.41, "Mo1–C12": 2.36, "C10–C12": 1.43, "Mo1–C14": 2.34, "C12–C14": 1.42, "Mo1–C16": 2.37, "C14–C16": 1.43, "Mo1–C18": 2.42, "C10–C18": 1.43, "C16–C18": 1.42, "Mo1–C20": 2.01, "C20–O21": 1.31, "Mo1–C22": 2.04, "C22–O23": 1.37}, "bader_charge_e": -2.65, "bader_charges_e": {"Mo1": 1.05, "C2": -0.38, "C5": -0.14, "C7": -0.34, "C10": -0.14, "C12": -0.11, "C14": -0.11, "C16": -0.12, "C18": -0.14, "C20": -0.09, "O21": -1.09, "C22": -0.28, "O23": -1.08}, "work_function_eV": {"the_layer_alone": 3.69, "with_it": 3.44}, "wavenumbers_cm-1": "58 69 83 113 123 154 160 180 221 244 277 287 298 308 314 327 340 373 374 387 425 443 444 475 520 575 582 591 593 703 735 780 803 809 822 825 878 896 941 959 1002 1003 1020 1036 1049 1056 1078 1114 1141 1193 1203 1248 1304 1352 1355 1356 1381 1416 1421 2398 2448 2909 3026 3127 3132 3144 3149 3156 3176", "to_the_nearest_spectators_Å": ["C20–N(l) 2.87", "O23–N(l) 3.05", "O23–N(l) 3.08"], "structure_Å": "Mo1 0.00 0.00 2.19; C2 -1.97 -4.05 1.76; H3 -3.01 -4.53 1.85; H4 -1.28 -4.73 2.30; C5 -1.94 -2.68 2.25; H6 -1.24 -2.46 3.04; C7 -3.01 -1.77 1.94; H8 -4.00 -2.35 1.84; H9 -3.11 -0.88 2.57; C10 0.32 -1.15 4.28; H11 0.50 -2.22 4.32; C12 1.33 -0.15 4.13; H13 2.39 -0.33 4.03; C14 0.69 1.12 4.12; H15 1.17 2.08 3.99; C16 -0.71 0.91 4.25; H17 -1.47 1.69 4.26; C18 -0.94 -0.49 4.36; H19 -1.91 -0.97 4.49; C20 -0.60 1.80 1.54; O21 -0.74 3.01 2.02; C22 1.84 -0.25 1.34; O23 3.16 -0.31 1.67; Mo(s) -1.45 -1.59 0.13; Mo(s) -2.11 0.96 0.04; Mo(s) 1.24 -1.67 -0.10; Mo(s) 0.59 1.00 -0.15; Mo(s) -3.24 -4.21 -0.19; Mo(s) -0.58 -4.19 -0.08; Mo(s) -4.23 -1.57 -0.04; Mo(s) -0.44 3.56 0.02; Mo(s) 3.29 1.00 -0.04; Mo(s) 4.04 -1.63 0.07; N(l) -3.45 1.93 1.26; N(l) 3.50 2.68 1.20; N(l) 3.67 -3.32 1.25"}}, "notes": ["The clean face's top is no saddle."], "doubts": ["Some of these results are doubtful; see the notes after them."], "notes_on_the_results": {"doubts": ["On PET-MAD 19 of 112 starts of Mo(CH2CHCH2)Cp(CO)2* on the clean face broke up, so it may split as it lands. Its state is only the lowest that stayed whole.", "On a rigid slab the saddle has no imaginary mode, so its lowest one is left out of the rates."]}, "run_times": ["a search for a fragment's layers with the learned potential PET-MAD (158 atoms): 1,638 s on 16 vCPUs (AMD EPYC).", "anneals by molecular dynamics, and relaxations with a learned potential, and not DFT (116 atoms): 90 s on one shared H100.", "relaxations with a learned potential, and not DFT (116 atoms): 1 s on one shared H100.", "rev-vdW-DF2 relaxation of a slab in our DFT code, 4 runs (116 atoms): 128 to 155 s each on 16 vCPUs (AMD EPYC).", "rev-vdW-DF2 single point on a slab in our DFT code, with a search for lower electronic states, 3 runs (116 atoms): 83 to 622 s each on 16 vCPUs (AMD EPYC).", "a search for a fragment's poses with the learned potential PET-MAD (123 atoms): 1,533 s on 16 vCPUs (AMD EPYC).", "a search for a step's saddles with the learned potential PET-MAD, 2 runs (123 to 139 atoms): 2,060 to 4,399 s each on 16 vCPUs (AMD EPYC, Intel Xeon).", "a search for a fragment's poses among spectators with the learned potential PET-MAD (139 atoms): 2,798 s on 16 vCPUs (AMD EPYC).", "rev-vdW-DF2 search for a saddle and its ends in our DFT code, with the learned potential PET-MAD choosing the steps (139 atoms): 4,216 s on 16 vCPUs (Intel Xeon).", "r²SCAN+rVV10 single point on a slab in our DFT code, with a search for lower electronic states, 2 runs (116 to 139 atoms): 386 s each on 16 vCPUs (AMD EPYC).", "optB88-vdW single point on a slab in our DFT code, with a search for lower electronic states, 2 runs (116 to 139 atoms): 137 to 206 s each on 16 vCPUs (AMD EPYC).", "RPBE single point on a slab in our DFT code, with a search for lower electronic states, 2 runs (116 to 139 atoms): 105 to 110 s each on 16 vCPUs (AMD EPYC).", "a run of our DFT code that needed more memory (139 atoms): 381 s on 16 vCPUs (AMD EPYC).", "rev-vdW-DF2 single point on a slab in our DFT code, with a search for lower electronic states (139 atoms): 334 s on 32 vCPUs (Intel Xeon).", "rev-vdW-DF2 force constants of an adsorbate by finite differences in our DFT code, 4 runs (139 atoms): 1,345 to 4,251 s each on 16 vCPUs (AMD EPYC, Intel Xeon)."]}